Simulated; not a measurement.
{"formula": "SrY2GeN4", "space_group": "Cmcm", "property": "band gap under pressure", "method": {"name": "r²SCAN, from cells of slightly less and more volume with the shape and atoms relaxed, at 0 K", "program": "dft", "known_error": "In our tests of r²SCAN on nine mostly stiff crystals without moments, the gap's dE/d ln V was on average 1.0 eV from the measured one and its dE/dP 7 meV per GPa, though a soft crystal's error per GPa can be many times that."}, "notes": ["The remaining notes are on the crystal's structure and ground state.", "The gap in r²SCAN is typically 20 to 30% too narrow, by our tests."], "caution": "Some of these results are doubtful; see the notes after them.", "structure": {"cell": {"a": 3.396, "b": 11.894, "c": 11.767}, "sites": [["Sr", "4c", 0, 0.095, 0.25], ["Y", "8f", 0, 0.3698, 0.0391], ["Ge", "4c", 0, 0.8237, 0.25], ["N", "4a", 0, 0, 0], ["N", "4c", 0, 0.4149, 0.25], ["N", "8f", 0, 0.2606, 0.621]], "relaxed_in": "r²SCAN", "starting_structure": "a calculated one from the Alexandria database"}, "values": {"gap_slope_with_pressure_meV_per_GPa": 0.5, "gap_slope_with_log_volume_eV": -0.07, "least_direct_gap_slope_with_log_volume_eV": 0.53, "hydrostatic_bulk_modulus_GPa": 136}, "ground_state": {"method": "r²SCAN", "program": "dft", "energy_above_hull_meV_per_atom": 68, "band_gap_eV": 1.45, "magnetic_order": "none"}, "notes_on_the_results": {"notes": ["With 2% less and more volume (steps of 0.02 in ln V), and the shape and atoms relaxed, the pressure changes by +2.83 and −2.59 GPa, which is a bulk modulus of 136 GPa. Each 1% of volume changes a by 0.35%, b by 0.34% and c by 0.31%.", "The r²SCAN gap changes by 0 meV when squeezed and by −3 meV when stretched, so dE/d ln V is −0.07 eV and dE/dP is 0.5 meV per GPa. The two sides differ, so that slope is rough.", "The least direct gap changes by −12 meV when squeezed and by +9 meV when stretched, so its dE/d ln V is 0.53 eV and its dE/dP is −3.9 meV per GPa.", "A slope of under 1 eV in the volume is within the method's error, so even its sign is unsure."]}, "run_times": {"this_property": ["r²SCAN relaxation in a fixed cell, 6 runs (16 atoms, 192 k-points): from 12 s (1 step) to 21 s (5 steps) on 16 vCPUs (AMD EPYC), summing to 96 s.", "r²SCAN single point with band energies, 3 runs (16 atoms, 48 k-points, bands at 31 k-points): 15 to 18 s each on 4 vCPUs (AMD EPYC), summing to 49 s.", "Together these used 29 vCPU-minutes."]}}